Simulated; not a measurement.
{"material": "amorphous SiO₂/largely crystalline HfO₂ with an oxide layer of 75% In and 25% Sr", "family": "dipole layers between amorphous silica and largely crystalline hafnia", "design": {"dopant": "In", "codopant": "Sr", "share": 25}, "added_cations_1e14_per_cm2": {"In": 5.44, "Sr": 1.81}, "method": "Learned potentials made this structure. NEP89 quenched the two films, and PET-MAD relaxed them, and then, with every mass set to 25 u, melted the middle of the stack at 5000 K, held it at 3200 K for 4.5 ps, cooled it to 1400 K in 9 ps and then to 100 K, and relaxed it. r²SCAN at 500 eV (PAW, Γ point, dipole correction) then relaxed it for up to 12 steps, towards 0.12 eV/Å. Atoms tagged 0 stayed where the potentials put them, and those tagged 2 moved as one body. The undoped stacks' and crystalline oxides' values were calculated beforehand in the DFT code, with the same PAW files. A threshold shift is the vacuum step of a blank, which is the same stack with a layer of HfO₂, less this stack's.", "check_against_measurements": "This method missed its check: for six elements, differences between mean shifts were 0.32 V off, where 0.25 was allowed and predicting no change gives 0.44. That supports a large change's direction, and not its size. The other quantities are unchecked. No measured shift was compared for In. Measured with Sr alone, in other stacks: the most negative of five caps of unknown dose (Kirsch et al., Applied Physics Letters, 2008), whose shifts were 0.25 to 0.6 V in size (Sivasubramani et al., VLSI Symposium 2007).", "limits": "There is no silicon channel, gate metal or fixed charge, and the layer was put at the interface by hand. The potentials have no explicit long-range electrostatics. PET-MAD's energies favour large dipoles more than r²SCAN's do, so it probably exaggerates differences between layers. The slab's free faces can set its gap. The melt's height is fixed by an assumed volume for each oxide, which the added thickness mostly repeats.", "note": "This is one small glass. Its step scatters from glass to glass by 0.6 to 1.2 V, depending on the layer, so only the mean of many is a prediction. A state's shares are as the DFT code divides it among the atoms, and another division would give other shares.", "zero_of_the_shifts": "The blank only adds HfO₂ to HfO₂, which should shift nothing, yet its vacuum step lies 0.26 ± 0.05 V from that of the stack with no layer, for an unknown cause. So the zero of these shifts is unsure by about that much, and those from the blank were mostly more negative than the measured ones.", "threshold_shift_of_all_cells_V": {"mean": -0.549, "standard_error": 0.076, "cells": 127, "mean_from_the_stack_with_no_layer": -0.278}, "r2SCAN": {"vacuum_step_hafnia_less_silica_eV": -2.486, "slab_gap_eV": 2.3, "highest_filled_state_shares": {"Si": 0.03, "O": 0.95, "Hf": 0.0, "In": 0.0, "Sr": 0.02}, "lowest_empty_state_shares": {"Si": 0.05, "O": 0.55, "Hf": 0.05, "In": 0.34, "Sr": 0.01}, "threshold_shift_V": 0.394, "largest_force_left_eV_per_angstrom": 0.081, "dopants": {"In": {"effective_coordination_number": 4.39, "oxygen_bond_angstrom": 2.105, "share_of_its_oxygens_on_Si": 0.48, "share_of_its_oxygens_on_Hf": 0.68}, "Sr": {"effective_coordination_number": 5.04, "oxygen_bond_angstrom": 2.497, "share_of_its_oxygens_on_Si": 1.0, "share_of_its_oxygens_on_Hf": 0.08}}, "Si_O_Si_bridges": 39, "oxygens_on_one_Si": 18, "O_O_bonds": 0}, "structure_from_the_learned_potentials": {"cell_angstrom": [10.5, 10.5, 29.0], "elements": "Si O Si Si Si O O O O Si O O Si O O O O O Si O O Si O O Si Si O Si O Si O O O O Si O O Si O Si O O O Si Si O Si Si Si O Si O O O Si O O O O O O O O Si O O O O O Si O O O Hf Hf Hf Hf Hf Hf O Hf O Hf O O O O O Hf Hf O O O O Hf O O O Hf O O O O O Hf O O O O Hf Hf Hf Hf O O O O O O O O Hf O Hf O O O Hf O O O O Hf O O O O Hf O Hf O O Hf O In O In O O O O O Sr O O O In O Sr O In In In", "tags": "1111011000111011111000110010011000100100011110010011110001100100001101111212212111112121222112222111121212112122121122111121122111221122222212221111111111111111111", "positions_angstrom": [[8.58, 6.277, 14.306], [5.142, 10.339, 10.624], [7.908, 9.268, 13.402], [2.583, 7.746, 9.418], [8.864, 7.868, 6.394], [9.39, 3.222, 12.95], [1.927, 6.96, 10.677], [5.533, 2.681, 6.732], [7.373, 4.471, 6.092], [2.384, 2.802, 8.947], [0.232, 6.261, 17.62], [9.102, 4.205, 10.534], [4.192, 4.467, 13.578], [10.433, 10.126, 8.622], [3.141, 9.311, 9.488], [8.932, 1.103, 9.934], [8.248, 9.158, 10.143], [3.286, 1.545, 9.753], [7.653, 7.816, 9.398], [9.747, 3.645, 5.443], [7.304, 3.575, 8.536], [9.928, 2.061, 5.823], [4.392, 5.276, 15.014], [7.452, 10.253, 14.592], [4.35, 5.27, 8.851], [6.373, 3.944, 7.242], [4.353, 8.056, 11.952], [0.784, 9.171, 7.61], [3.167, 4.187, 8.732], [1.927, 6.186, 12.104], [0.734, 5.011, 12.096], [6.188, 0.344, 5.713], [8.029, 0.079, 7.558], [1.421, 7.861, 8.296], [9.672, 4.549, 12.028], [2.064, 2.247, 7.484], [4.922, 0.519, 8.065], [1.965, 0.564, 14.715], [10.311, 8.581, 6.473], [8.949, 4.845, 6.224], [3.718, 6.763, 8.931], [1.64, 7.31, 13.18], [8.702, 5.705, 12.74], [8.453, 4.686, 9.112], [4.082, 0.164, 9.42], [1.906, 10.106, 6.927], [2.13, 1.106, 6.35], [8.329, 0.083, 11.057], [5.07, 1.144, 6.565], [5.334, 5.141, 7.583], [5.507, 8.893, 11.234], [6.693, 8.876, 12.369], [5.651, 3.952, 13.028], [7.936, 6.197, 9.713], [7.746, 10.481, 5.952], [3.649, 1.097, 5.767], [9.071, 6.394, 5.719], [5.205, 4.921, 10.136], [2.604, 7.252, 15.606], [9.815, 1.931, 7.452], [0.899, 1.515, 5.352], [5.225, 3.089, 16.595], [9.45, 4.824, 7.781], [9.256, 0.728, 8.391], [8.181, 7.773, 7.879], [7.981, 8.925, 5.513], [3.368, 5.372, 12.461], [9.044, 9.956, 12.427], [8.751, 1.072, 5.235], [10.459, 5.178, 16.406], [6.114, 7.948, 9.985], [1.206, 2.953, 9.98], [1.608, 9.003, 20.174], [7.003, 9.118, 23.336], [10.428, 5.393, 19.63], [8.753, 6.534, 22.237], [5.251, 1.282, 22.234], [4.799, 1.978, 18.334], [5.251, 6.532, 22.238], [8.346, 7.866, 14.106], [6.943, 4.366, 19.729], [8.724, 0.978, 20.015], [7.095, 3.992, 16.489], [3.411, 0.218, 18.508], [1.75, 10.413, 23.705], [5.039, 3.621, 19.548], [0.006, 5.126, 21.757], [0.6, 3.783, 18.841], [0.002, 9.121, 23.336], [1.751, 6.532, 22.241], [10.498, 10.375, 21.752], [0.661, 1.133, 19.372], [10.331, 1.675, 16.944], [3.5, 10.37, 21.75], [0.002, 3.869, 23.338], [7.003, 2.395, 21.946], [1.749, 2.719, 23.762], [5.462, 6.237, 20.087], [6.928, 10.48, 19.57], [2.93, 2.634, 17.956], [8.891, 3.894, 20.033], [8.753, 7.97, 23.764], [8.591, 6.434, 20.05], [5.251, 10.411, 23.707], [6.908, 7.383, 19.09], [0.003, 7.651, 21.946], [1.163, 4.221, 15.892], [4.836, 8.46, 15.107], [8.75, 10.412, 23.711], [3.51, 9.151, 19.692], [8.753, 1.283, 22.236], [3.502, 9.118, 23.335], [10.306, 9.799, 19.73], [1.752, 7.972, 23.765], [6.187, 7.808, 17.257], [7.205, 1.053, 11.747], [7.004, 10.368, 21.751], [3.501, 7.645, 21.949], [5.634, 8.884, 19.783], [6.178, 0.389, 17.695], [9.249, 4.131, 16.814], [4.344, 6.912, 16.474], [0.001, 2.403, 21.943], [1.652, 0.858, 17.532], [1.768, 6.115, 20.122], [7.003, 7.645, 21.947], [8.749, 5.161, 23.708], [3.178, 3.673, 16.13], [8.32, 8.97, 19.26], [6.963, 5.449, 18.055], [5.252, 2.719, 23.76], [3.498, 5.118, 21.755], [9.585, 2.498, 18.703], [5.39, 1.151, 20.143], [6.999, 5.119, 21.752], [3.501, 2.396, 21.947], [5.25, 5.16, 23.71], [3.5, 3.867, 23.338], [8.753, 2.72, 23.764], [1.749, 1.284, 22.233], [3.236, 3.264, 14.027], [5.252, 7.97, 23.761], [7.002, 3.867, 23.336], [1.752, 5.162, 23.717], [9.901, 2.527, 15.08], [3.595, 5.257, 17.473], [1.415, 8.023, 16.998], [3.373, 7.91, 18.114], [0.417, 9.525, 17.892], [0.696, 1.326, 14.04], [2.613, 1.626, 15.802], [7.375, 2.834, 18.268], [1.946, 2.169, 12.014], [7.783, 2.628, 15.093], [2.858, 0.003, 13.506], [7.398, 5.516, 15.096], [6.25, 9.583, 16.09], [9.968, 6.057, 15.118], [6.165, 6.021, 11.749], [1.655, 9.944, 15.854], [7.231, 2.528, 13.098], [3.234, 8.448, 13.735], [3.559, 5.144, 19.535]]}, "structure_after_r2SCAN": {"cell_angstrom": [10.5, 10.5, 29.0], "elements": "Si O Si Si Si O O O O Si O O Si O O O O O Si O O Si O O Si Si O Si O Si O O O O Si O O Si O Si O O O Si Si O Si Si Si O Si O O O Si O O O O O O O O Si O O O O O Si O O O Hf Hf Hf Hf Hf Hf O Hf O Hf O O O O O Hf Hf O O O O Hf O O O Hf O O O O O Hf O O O O Hf Hf Hf Hf O O O O O O O O Hf O Hf O O O Hf O O O O Hf O O O O Hf O Hf O O Hf O In O In O O O O O Sr O O O In O Sr O In In In", "tags": "1111011000111011111000110010011000100100011110010011110001100100001101111212212111112121222112222111121212112122121122111121122111221122222212221111111111111111111", "positions_angstrom": [[8.494, 6.126, 14.205], [5.115, 10.299, 10.61], [7.883, 9.143, 13.332], [2.572, 7.73, 9.413], [8.864, 7.868, 6.394], [9.335, 3.102, 12.848], [1.874, 6.898, 10.617], [5.533, 2.681, 6.732], [7.373, 4.471, 6.092], [2.384, 2.802, 8.947], [0.159, 6.003, 17.469], [9.082, 4.113, 10.469], [4.104, 4.327, 13.426], [10.433, 10.126, 8.622], [3.111, 9.306, 9.487], [8.94, 1.063, 9.947], [8.25, 9.097, 10.13], [3.276, 1.528, 9.74], [7.645, 7.775, 9.38], [9.747, 3.645, 5.443], [7.304, 3.575, 8.536], [9.928, 2.061, 5.823], [4.35, 5.059, 14.894], [7.42, 10.101, 14.537], [4.35, 5.27, 8.851], [6.373, 3.944, 7.242], [4.312, 7.969, 11.842], [0.784, 9.171, 7.61], [3.167, 4.187, 8.732], [1.832, 6.111, 12.032], [0.676, 4.924, 12.034], [6.188, 0.344, 5.713], [8.029, 0.079, 7.558], [1.421, 7.861, 8.296], [9.635, 4.441, 11.952], [2.064, 2.247, 7.484], [4.922, 0.519, 8.065], [1.872, 0.359, 14.525], [10.311, 8.581, 6.473], [8.949, 4.845, 6.224], [3.718, 6.763, 8.931], [1.487, 7.25, 13.079], [8.632, 5.573, 12.646], [8.447, 4.674, 9.088], [4.071, 0.148, 9.403], [1.906, 10.106, 6.927], [2.13, 1.106, 6.35], [8.335, -0.001, 11.028], [5.07, 1.144, 6.565], [5.334, 5.141, 7.583], [5.472, 8.831, 11.169], [6.653, 8.764, 12.312], [5.562, 3.837, 12.874], [7.946, 6.17, 9.713], [7.746, 10.481, 5.952], [3.649, 1.097, 5.767], [9.071, 6.394, 5.719], [5.197, 4.928, 10.137], [2.53, 7.009, 15.425], [9.815, 1.931, 7.452], [0.899, 1.515, 5.352], [5.09, 2.834, 16.412], [9.45, 4.824, 7.781], [9.256, 0.728, 8.391], [8.181, 7.773, 7.879], [7.981, 8.925, 5.513], [3.285, 5.335, 12.413], [9.033, 9.847, 12.396], [8.751, 1.072, 5.235], [10.338, 4.936, 16.259], [6.098, 7.92, 9.916], [1.184, 2.935, 9.952], [1.466, 8.734, 19.955], [6.853, 8.826, 23.127], [10.294, 5.103, 19.427], [8.603, 6.241, 22.028], [5.1, 0.99, 22.025], [4.658, 1.715, 18.136], [5.101, 6.239, 22.029], [8.28, 7.718, 14.027], [6.806, 4.098, 19.523], [8.578, 0.709, 19.816], [6.953, 3.779, 16.295], [3.257, -0.043, 18.302], [1.6, 10.12, 23.496], [4.906, 3.35, 19.353], [-0.144, 4.833, 21.549], [0.471, 3.494, 18.661], [-0.148, 8.828, 23.128], [1.601, 6.24, 22.032], [10.348, 10.082, 21.544], [0.522, 0.861, 19.173], [10.193, 1.437, 16.75], [3.35, 10.077, 21.541], [-0.148, 3.576, 23.13], [6.853, 2.103, 21.738], [1.599, 2.426, 23.553], [5.318, 5.965, 19.889], [6.784, 10.211, 19.372], [2.794, 2.397, 17.772], [8.754, 3.618, 19.841], [8.603, 7.677, 23.555], [8.441, 6.142, 19.848], [5.101, 10.118, 23.498], [6.78, 7.121, 18.906], [-0.147, 7.358, 21.737], [1.006, 3.951, 15.705], [4.731, 8.237, 14.956], [8.6, 10.119, 23.502], [3.377, 8.903, 19.497], [8.603, 0.99, 22.027], [3.352, 8.826, 23.126], [10.179, 9.532, 19.501], [1.601, 7.68, 23.556], [6.09, 7.579, 17.076], [7.167, 0.911, 11.703], [6.854, 10.076, 21.542], [3.351, 7.352, 21.74], [5.494, 8.614, 19.594], [6.03, 0.143, 17.522], [9.107, 3.938, 16.702], [4.251, 6.676, 16.308], [-0.149, 2.11, 21.735], [1.523, 0.623, 17.324], [1.622, 5.837, 19.936], [6.853, 7.353, 21.738], [8.599, 4.868, 23.499], [3.064, 3.451, 15.95], [8.182, 8.706, 19.058], [6.79, 5.203, 17.861], [5.102, 2.426, 23.552], [3.348, 4.825, 21.546], [9.434, 2.233, 18.51], [5.238, 0.87, 19.949], [6.849, 4.827, 21.544], [3.351, 2.103, 21.738], [5.1, 4.867, 23.502], [3.35, 3.574, 23.129], [8.603, 2.427, 23.555], [1.599, 0.992, 22.024], [3.138, 3.115, 13.841], [5.102, 7.677, 23.552], [6.852, 3.574, 23.127], [1.601, 4.869, 23.508], [9.822, 2.333, 14.896], [3.443, 5.019, 17.284], [1.317, 7.769, 16.805], [3.255, 7.649, 17.948], [0.277, 9.27, 17.656], [0.593, 1.103, 13.866], [2.5, 1.424, 15.615], [7.243, 2.588, 18.067], [1.878, 1.949, 11.887], [7.7, 2.465, 14.924], [2.81, -0.149, 13.333], [7.292, 5.356, 14.955], [6.156, 9.347, 15.919], [9.874, 5.873, 15.009], [6.151, 6.002, 11.76], [1.593, 9.719, 15.656], [7.154, 2.466, 12.934], [3.146, 8.298, 13.595], [3.416, 4.872, 19.33]]}, "run_times": ["melt and quench of 2 cells with the learned potential PET-MAD, 64 runs (163 atoms): 2,027 to 4,912 s each on 4 vCPUs (AMD EPYC, Intel Xeon).", "r²SCAN relaxation, 127 runs (163 atoms): 136 to 1,043 s each on 16 vCPUs (AMD EPYC, Intel Xeon).", "HSE06 single point, 4 runs (163 atoms): 420 to 833 s each on 16 vCPUs (AMD EPYC, Intel Xeon)."]}